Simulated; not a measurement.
{"formula": "NaMg(SO4)F·2H2O", "space_group": "P2_1/m", "property": "Seebeck coefficient against doping and temperature", "of": {"carriers": "holes"}, "method": {"name": "Boltzmann equation at a constant relaxation time, on r²SCAN's bands with spin–orbit coupling", "program": "The DFT code and BoltzTraP2 26.3.1", "known_error": "In our only tests with gaps over 1 eV in r²SCAN, on three oxides and TiCoSb, whose gaps reach 2.2 eV, it fell short of all 14 measured coefficients, typically by a third."}, "notes": ["BoltzTraP2 interpolated the bands from 135 k-points that symmetry leaves distinct, and misses further points near the edges by about 1 meV.", "Each mass is that of one parabolic band with as many holes and the same conductivity or Seebeck coefficient.", "The values without an axis are for grains of all orientations side by side. In so low a symmetry the axes are the conductivity's principal ones, which are found anew at each doping and temperature.", "While one sign of carrier conducts, the coefficient depends on how the relaxation time changes with energy, and not on its length. The second set of values has scattering in proportion to the density of states, which in doped crystals missed measurements by more, nearly always falling short, and sometimes had the wrong sign.", "Doping only moves the Fermi level in the static crystal's bands, which is crude at 10²¹ per cm³. Phonon drag and polarons are left out, and whether the crystal can be so doped or so heated isn't calculated.", "The remaining notes are on the crystal's structure and ground state.", "The gap in r²SCAN is typically 20 to 30% too narrow, by our tests."], "caution": "Some of these results are doubtful; see the notes after them.", "values": {"net_doping_per_cm3": [1e+18, 1e+19, 1e+20, 1e+21], "seebeck_coefficient_microvolt_per_K": {"300 K": [748, 550, 352, 160], "600 K": [804, 605, 407, 208], "900 K": [830, 631, 432, 233]}, "seebeck_coefficient_with_scattering_by_density_of_states_microvolt_per_K": {"300 K": [694, 496, 301, 126], "600 K": [785, 587, 389, 197], "900 K": [821, 622, 424, 226]}, "seebeck_coefficient_by_axis_microvolt_per_K": {"best conducting": {"300 K": [768, 570, 372, 181], "600 K": [814, 615, 417, 216], "900 K": [829, 631, 432, 231]}, "second": {"300 K": [715, 517, 319, 117], "600 K": [773, 574, 376, 178], "900 K": [814, 616, 417, 220]}, "third": {"300 K": [691, 493, 294, 93], "600 K": [787, 588, 391, 205], "900 K": [891, 693, 496, 310]}}, "conductivity_over_relaxation_time_1e18_per_ohm_m_s": {"300 K": [0.0027, 0.027, 0.26, 2.3], "600 K": [0.0017, 0.017, 0.17, 1.6], "900 K": [0.0013, 0.013, 0.13, 1.2]}, "conductivity_over_relaxation_time_by_axis_1e18_per_ohm_m_s": {"best conducting": {"300 K": [0.0051, 0.051, 0.51, 4.8], "600 K": [0.0038, 0.038, 0.38, 3.6], "900 K": [0.0029, 0.029, 0.29, 2.8]}, "second": {"300 K": [0.0023, 0.023, 0.22, 1.7], "600 K": [0.0011, 0.011, 0.11, 0.94], "900 K": [0.00075, 0.0075, 0.074, 0.67]}, "third": {"300 K": [0.00054, 0.0054, 0.052, 0.36], "600 K": [0.00024, 0.0024, 0.024, 0.2], "900 K": [0.0002, 0.002, 0.02, 0.19]}}, "fermi_level_below_the_valence_band_top_eV": {"300 K": [-0.17, -0.11, -0.05, 0.02], "600 K": [-0.39, -0.27, -0.15, -0.03], "900 K": [-0.63, -0.45, -0.27, -0.09]}, "conductivity_mass_in_electron_masses": {"300 K": [11, 11, 11, 12], "600 K": [16, 16, 16, 18], "900 K": [22, 22, 22, 23]}, "seebeck_mass_in_electron_masses": {"300 K": [7.2, 7.2, 7.1, 6.7], "600 K": [5.5, 5.5, 5.5, 5.1], "900 K": [4.5, 4.5, 4.5, 4.2]}, "highest_power_factor_over_relaxation_time_1e10_W_per_m_K2_s": {"300 K": 6.0, "600 K": 6.8, "900 K": 6.5}, "doping_at_that_power_factor_per_cm3": {"300 K": 7e+20, "600 K": 1e+21, "900 K": 1e+21}, "seebeck_coefficient_at_that_power_factor_microvolt_per_K": {"300 K": 185, "600 K": 208, "900 K": 233}, "gap_of_these_bands_eV": 6.0}, "structure": {"cell": {"a": 5.687, "b": 7.201, "c": 7.171, "beta": 113.2}, "sites": [["Na", "2e", 0.37, 0.25, 0.8051], ["Mg", "2a", 0, 0, 0], ["H", "4f", 0.3006, 0.5942, 0.3748], ["H", "4f", 0.4277, 0.0708, 0.3071], ["S", "2e", 0.8518, 0.25, 0.3072], ["O", "2e", 0.1123, 0.25, 0.4599], ["O", "2e", 0.6636, 0.25, 0.4077], ["O", "4f", 0.2019, 0.5825, 0.8245], ["O", "4f", 0.33, 0.5441, 0.2595], ["F", "2e", 0.118, 0.25, 0.9823]], "relaxed_in": "r²SCAN", "starting_structure": "a measured one from the Crystallography Open Database"}, "ground_state": {"method": "r²SCAN", "program": "dft", "energy_above_hull_meV_per_atom": 0, "magnetic_order": "none"}, "notes_on_the_results": {"notes": ["The holes are so heavy that they may hop rather than move in bands, which the calculation assumes.", "The bands have a gap of 6.00 eV, against a gap of 6.00 eV without spin–orbit coupling.", "Within 0.3 eV of their top, the valence bands have maxima at the zone-boundary point k = (0, 0, 0.5) (one valley) and at the zone-boundary point k = (0, 0.5, 0) (one valley, 0.12 eV lower). Here k is in the reciprocal axes of the conventional cell. Valleys with a barrier of under 15 meV between them count as one.", "The highest power factor is sought among the dopings of 10¹⁷ to 10²¹ per cm³ that give the coefficient the carriers' own sign, and leave the Fermi level within 0.5 eV of the gap. At 600 and 900 K it is still rising at one of those limits."]}, "run_times": {"this_property": ["r²SCAN+SOC single point with band energies, 3 runs (28 atoms, 40 k-points): from 23 s (bands at 40 k-points) to 34 s (bands at 80 k-points) on 16 vCPUs (AMD EPYC), summing to 84 s.", "BoltzTraP2, band interpolation and Boltzmann transport (28 atoms, 8 bands, 135 irreducible k-points): 5 s on 4 vCPUs (Intel Xeon).", "BoltzTraP2, band interpolation and search for valleys (28 atoms, 8 bands, 135 irreducible k-points): 3 s on 4 vCPUs (Intel Xeon).", "Together these used 23 vCPU-minutes."]}}